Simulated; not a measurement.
{"formula": "Ti2V2Ni", "space_group": "I4/mmm", "property": "optical response and colour of a metal", "method": {"name": "r²SCAN", "program": "dft", "known_error": "In our tests on 21 metals, its reflectance near 633 nm missed the measured one by 4 percentage points in the median, but by 19 to 28 in copper, TiN and AuAl₂, and in an earlier test by 38 in VN."}, "notes": ["The spectrum is that of independent particles, without local fields or spin–orbit coupling. The free electrons' damping isn't calculated, but taken as 0.1 eV. The transitions between bands are smeared by 0.1 eV, and their lifetimes, which would smooth peaks and dips, are left out.", "A reflectance is a flat surface's at normal incidence, and the colour is that of its mirror reflection in daylight. They and ε are means over polarisations. The film is free-standing and has that mean ε, and the sunlight is AM1.5G. The sphere is far smaller than the wavelength, and a value for a range is a mean over photon energy. The dip is the lowest clear local minimum from 390 to 750 nm, and its place is only rough.", "These are the figures of the magnetic order that is given, and can change much with that order. The plasma energy and colour can be far off if the moments are false. Its magnetic order, with its orbitals, has less symmetry than the structure, and so adds to any difference between polarisations. Domains, or warmth, would average that part out.", "The lowest plasmon is taken as the first energy at which ε₁ rises through zero with an ε₂ under 2, or under 5 if that zero is sharp. The strongest peak of energy loss can lie far higher. Over 8 eV ε₁ often grazes zero, so the plasmon can be many eV wide, and another zero could have counted. Its energy hasn't been tested against measurement."], "caution": "The crystal's structure or ground state is in some doubt; see the notes after the results.", "values": {"unscreened_plasma_energy_of_free_electrons_eV": 3.33, "polarisation_of_plasmon_and_onset": "across c", "lowest_plasmon_eV": 15.93, "interband_onset_eV": null, "reflectance_percent": {"450 nm": 50, "550 nm": 54, "633 nm": 60, "650 nm": 61}, "permittivity_at_633_nm": {"ε1": -4.5, "ε2": 24}, "dip_in_reflectance": {"wavelength_nm": 440, "reflectance_percent": 50}, "interband_ε2": {"0.5 eV": 102, "0.75 eV": 69, "1 eV": 51, "1.25 eV": 37, "1.5 eV": 31, "2 eV": 23, "3 eV": 19, "5 eV": 7.6}, "plasmonic_quality_−ε1/ε2_at_633_nm": 0.19, "colour_CIELAB": {"L*": 79, "a*": 2, "b*": 5, "C*": 5}, "sunlight_absorbed_by_an_opaque_piece_percent": 38, "daylight_through_a_10_nm_film_percent": 22, "width_of_hyperbolic_range_eV": null, "absorption_of_a_small_sphere_in_water_um2_per_um3": {"400 to 700 nm": 13, "700 to 1350 nm": 4.1}, "mean_interband_ε2_from_800_to_2500_nm": 54}, "structure": {"cell": {"a": 3.049, "c": 15.095}, "sites": [["Ti", "4e", 0, 0, 0.4016], ["V", "4e", 0, 0, 0.2044], ["Ni", "2a", 0, 0, 0]], "relaxed_in": "r²SCAN", "starting_structure": "a calculated one from the Alexandria database"}, "ground_state": {"method": "r²SCAN", "program": "dft", "energy_above_hull_meV_per_atom": 0, "magnetic_order": "antiferromagnetic", "kind_of_order_is_decided_in_this_method": false}, "notes_on_the_results": {"notes": ["The free electrons' plasma energy is 3.33 eV (3.6 across c and 2.8 along c). The plasmon is given for light polarised across c, where the crystal conducts best. That polarisation's ε₁ first rises through zero at 2.62 eV, but with an ε₂ of 17 that is too damped to count as a plasmon. The lowest zero that is sharp, or has little loss, is the plasmon at 15.93 eV.", "For light polarised across c, the ε₂ of the transitions between bands is already over 1 at 0.3 eV, the lowest energy that is looked at, so no onset is given. A clear window, in which it stays under 1 just above the plasmon, is looked for only where the plasmon lies under 5 eV.", "At 633 nm, depending on the polarisation, the reflectance runs from 58 to 64%, a contrast of 6 points.", "The absorption of a small sphere of it in water has no strong, clear peak between 0.5 and 5 eV, but rises to 46 μm² per μm³ by 5 eV. The sphere's plasmon needs ε₁ near −3.5 and a small ε₂.", "From 2.07 eV to 2.63 eV, ε₁ is negative for one polarisation and positive for another, and that is the widest of several such stretches. But to count as hyperbolic it has to be larger in size than ε₂ in both, and no such range is 0.05 eV wide. Within that stretch it comes nearest at 2.24 eV, where ε is −2.1 + 18i across c and 1.7 + 23i along c.", "The order of its spins splits polarisations that the structure makes alike, so its contrast between polarisations and any hyperbolic range may owe something to that order, and aren't given as values.", "The remaining notes are on the crystal's structure and ground state.", "The magnetic order is undecided, since the lowest states are too close to rank with confidence. DFT often gives a metal weak moments that the real one lacks, so this one's may not be real.", "In its magnetic order, a distortion strains the crystal by up to 1.0%, which is averaged out in the structure that is given."]}, "run_times": {"this_property": ["r²SCAN single point with independent-particle optics (10 atoms, 800 k-points, 94 empty bands, k·p interpolation between the k-points, spin-polarised): 31 min on 16 vCPUs (AMD EPYC)."]}}